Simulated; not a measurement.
{"material": "Al₀.₁₂₅Ga₀.₈₇₅N/In₀.₁₂₅Ga₀.₈₇₅N on ZnO(0001)", "family": "junctions of wurtzite nitrides and oxides", "design": {"substrate": "ZnO", "face": "0001", "first": "Al0.125Ga0.875N", "second": "In0.125Ga0.875N"}, "junction": "Al₀.₁₂₅Ga₀.₈₇₅N/In₀.₁₂₅Ga₀.₈₇₅N on ZnO(0001)", "substrate": "ZnO", "face": "0001", "method": "VASP. Each layer is strained to the substrate's lattice and relaxed in r²SCAN+rVV10. Its band edges are HSE06's, plus the shift that spin–orbit coupling gives the valence edge in r²SCAN. A superlattice of the two, relaxed in r²SCAN, lines them up. An alloy's conduction edge is the centre of its lowest unfolded valley.", "check_against_measurements": {"summary": "Against ten measured wurtzite junctions, all with GaN or ZnO as one side, changes in the barrier for holes were worse than predicting none. That comes from ScAlN on GaN, which missed a second-hand value (Jin et al., 2020, as quoted by Lonergan et al., 2026) by 0.79 eV. Our DFT code gives the same barrier within 0.01, and the cause is unchecked. Scandium was left out of these rules after that was seen. The other nine missed by 0.07 on average, where their measured barriers average only 0.11 and none is over 0.25, so they miss the bar too. Of four barriers for electrons, two came out at about half the measured value, and one at over twice it. Larger barriers are unchecked, and the gaps weren't scored.", "properties": {"barrier for electrons": {"bar": "missed, with only four measured junctions against the six needed, which were 0.18 eV off on barriers that average 0.33", "least_change_taken_as_resolved": "0.35 eV"}, "barrier for holes": {"bar": "missed, with an error in a change of 0.25 eV, or 0.09 without one junction with scandium, where predicting no change has 0.17 and the bar is half of that", "least_change_taken_as_resolved": "0.35 eV"}}, "failed": {"barrier for holes, counting one junction with scandium, which was then left out of the family": "an error in a change of 0.25 eV, against a bar of 0.09 and 0.17 for predicting no change"}}, "limits": "The atoms are at rest and the interfaces abrupt. Each layer is taken as coherent and uniform, whether or not it could be grown so. This method's gaps are mostly too small, by up to about 0.3 eV in cubic III–V compounds, 0.5 in cubic II–VI ones and 0.9 in ZnO, so it can close a narrow gap that is really open. On this polar face the layers' polarisation gives them fields. The barriers are the steps at the interfaces, without those. An alloy's small cell can split its top valence bands without any strain, which lifts its valence edge. The small cell also mixes the valleys, so the conduction edge can lie 0.3 eV above the cell's lowest level, and is then uncertain by about 0.1. The line-up is the mean over two cuts of the alloy's cell, of which the first is shown.", "definition": "A barrier is the step in energy that a carrier meets in passing from the first layer into the second, as the mean of the superlattice's two interfaces. For electrons it is the second layer's conduction edge less the first's, and for holes the first layer's valence edge less the second's.", "barriers_eV": {"HSE06": {"electrons": -0.438, "holes": -0.127}, "HSE06 with spin–orbit coupling": {"electrons": -0.438, "holes": -0.124}}, "alignment_as_calculated": "of type I, with both carriers in the second layer, though its smaller barrier is near enough to zero for the method's error to change the type", "fields_along_0001_in_the_superlattices_layers_MV_per_cm": [1.5, -1.3], "first_layer": {"material": "Al0.125Ga0.875N", "cell": "one special quasirandom structure of 32 atoms", "unstrained_a_by_Vegards_law_A": 3.172, "mean_strain_in_plane_percent": 1.77, "strain_along_growth_axis_percent": -0.8, "mean_tensile_stress_in_plane_GPa": 7.7, "mean_bond_lengths_A": {"Al–N": 1.913, "Ga–N": 1.964}, "band_gap_eV": {"HSE06": 3.246, "HSE06 with spin–orbit coupling": 3.247}, "HSE06_valleys_above_conduction_edge_eV": {"Γ": [0.0], "U": [2.16, 2.16, 2.16], "M": [2.81, 2.82, 2.81], "K": [3.18]}, "r2SCAN_splitting_of_top_two_valence_bands_by_strain_and_the_cells_low_symmetry_eV": 0.11, "structure_before_relaxing": {"cell_A": [[6.456, 0.0, 0.0], [-3.228, 5.591, 0.0], [0.0, 0.0, 10.202]], "symbols": ["Al", "N", "Ga", "N", "Ga", "N", "Ga", "N", "Ga", "N", "Al", "N", "Ga", "N", "Ga", "N", "Ga", "N", "Ga", "N", "Ga", "N", "Ga", "N", "Ga", "N", "Ga", "N", "Ga", "N", "Ga", "N"], "positions_A": [[0.0, 1.864, 1.275], [0.0, 1.864, 3.188], [1.614, 0.932, 3.826], [1.614, 0.932, 0.638], [0.0, 1.864, 6.376], [0.0, 1.864, 8.289], [1.614, 0.932, 8.927], [1.614, 0.932, 5.739], [-1.614, 4.659, 1.275], [-1.614, 4.659, 3.188], [0.0, 3.727, 3.826], [0.0, 3.727, 0.638], [-1.614, 4.659, 6.376], [-1.614, 4.659, 8.289], [0.0, 3.727, 8.927], [0.0, 3.727, 5.739], [3.228, 1.864, 1.275], [3.228, 1.864, 3.188], [4.842, 0.932, 3.826], [4.842, 0.932, 0.638], [3.228, 1.864, 6.376], [3.228, 1.864, 8.289], [4.842, 0.932, 8.927], [4.842, 0.932, 5.739], [1.614, 4.659, 1.275], [1.614, 4.659, 3.188], [3.228, 3.727, 3.826], [3.228, 3.727, 0.638], [1.614, 4.659, 6.376], [1.614, 4.659, 8.289], [3.228, 3.727, 8.927], [3.228, 3.727, 5.739]]}, "structure_after_relaxing": {"cell_A": [[6.456, 0.0, 0.0], [-3.228, 5.591, 0.0], [0.0, 0.0, 10.228]], "symbols": ["Al", "N", "Ga", "N", "Ga", "N", "Ga", "N", "Ga", "N", "Al", "N", "Ga", "N", "Ga", "N", "Ga", "N", "Ga", "N", "Ga", "N", "Ga", "N", "Ga", "N", "Ga", "N", "Ga", "N", "Ga", "N"], "positions_A": [[-0.0, 1.866, 1.273], [0.0, 1.906, 3.176], [1.608, 0.935, 3.809], [1.575, 0.951, 0.68], [0.0, 1.871, 6.368], [0.0, 1.866, 8.32], [1.61, 0.932, 8.944], [1.612, 0.933, 5.764], [-1.611, 4.658, 1.271], [-1.579, 4.639, 3.23], [0.0, 3.722, 3.805], [-0.0, 3.685, 0.674], [-1.606, 4.656, 6.366], [-1.609, 4.659, 8.326], [-0.0, 3.724, 8.945], [0.0, 3.724, 5.708], [3.228, 1.862, 1.262], [3.228, 1.864, 3.211], [4.848, 0.935, 3.809], [4.881, 0.951, 0.68], [3.228, 1.862, 6.377], [3.228, 1.86, 8.335], [4.846, 0.932, 8.944], [4.844, 0.933, 5.764], [1.611, 4.658, 1.271], [1.579, 4.639, 3.23], [3.228, 3.729, 3.819], [3.228, 3.73, 0.659], [1.606, 4.656, 6.366], [1.609, 4.659, 8.326], [3.228, 3.729, 8.934], [3.228, 3.727, 5.773]]}}, "second_layer": {"material": "In0.125Ga0.875N", "cell": "one special quasirandom structure of 32 atoms", "unstrained_a_by_Vegards_law_A": 3.227, "mean_strain_in_plane_percent": 0.03, "strain_along_growth_axis_percent": 0.03, "mean_tensile_stress_in_plane_GPa": 0.1, "mean_bond_lengths_A": {"Ga–N": 1.957, "In–N": 2.102}, "band_gap_eV": {"HSE06": 2.681, "HSE06 with spin–orbit coupling": 2.685}, "HSE06_valleys_above_conduction_edge_eV": {"Γ": [0.0], "U": [2.45, 2.42, 2.45], "M": [3.43, 3.42, 3.43], "K": [3.48]}, "r2SCAN_splitting_of_top_two_valence_bands_by_strain_and_the_cells_low_symmetry_eV": 0.019, "structure_before_relaxing": {"cell_A": [[6.456, 0.0, 0.0], [-3.228, 5.591, 0.0], [0.0, 0.0, 10.494]], "symbols": ["In", "N", "Ga", "N", "Ga", "N", "Ga", "N", "Ga", "N", "In", "N", "Ga", "N", "Ga", "N", "Ga", "N", "Ga", "N", "Ga", "N", "Ga", "N", "Ga", "N", "Ga", "N", "Ga", "N", "Ga", "N"], "positions_A": [[0.0, 1.864, 1.312], [0.0, 1.864, 3.279], [1.614, 0.932, 3.935], [1.614, 0.932, 0.656], [0.0, 1.864, 6.559], [0.0, 1.864, 8.526], [1.614, 0.932, 9.182], [1.614, 0.932, 5.903], [-1.614, 4.659, 1.312], [-1.614, 4.659, 3.279], [0.0, 3.727, 3.935], [0.0, 3.727, 0.656], [-1.614, 4.659, 6.559], [-1.614, 4.659, 8.526], [0.0, 3.727, 9.182], [0.0, 3.727, 5.903], [3.228, 1.864, 1.312], [3.228, 1.864, 3.279], [4.842, 0.932, 3.935], [4.842, 0.932, 0.656], [3.228, 1.864, 6.559], [3.228, 1.864, 8.526], [4.842, 0.932, 9.182], [4.842, 0.932, 5.903], [1.614, 4.659, 1.312], [1.614, 4.659, 3.279], [3.228, 3.727, 3.935], [3.228, 3.727, 0.656], [1.614, 4.659, 6.559], [1.614, 4.659, 8.526], [3.228, 3.727, 9.182], [3.228, 3.727, 5.903]]}, "structure_after_relaxing": {"cell_A": [[6.456, 0.0, 0.0], [-3.228, 5.591, 0.0], [0.0, 0.0, 10.499]], "symbols": ["In", "N", "Ga", "N", "Ga", "N", "Ga", "N", "Ga", "N", "In", "N", "Ga", "N", "Ga", "N", "Ga", "N", "Ga", "N", "Ga", "N", "Ga", "N", "Ga", "N", "Ga", "N", "Ga", "N", "Ga", "N"], "positions_A": [[-0.0, 1.85, 1.287], [-0.0, 1.759, 3.398], [1.619, 0.919, 3.966], [1.72, 0.885, 0.585], [0.0, 1.84, 6.599], [0.0, 1.853, 8.567], [1.637, 0.926, 9.152], [1.62, 0.92, 5.935], [-1.62, 4.674, 1.262], [-1.708, 4.722, 3.216], [0.0, 3.761, 3.983], [0.0, 3.839, 0.604], [-1.635, 4.659, 6.6], [-1.632, 4.657, 8.545], [-0.0, 3.745, 9.149], [-0.0, 3.727, 6.101], [3.228, 1.853, 1.302], [3.228, 1.861, 3.291], [4.837, 0.919, 3.966], [4.736, 0.885, 0.585], [3.228, 1.868, 6.549], [3.228, 1.875, 8.503], [4.819, 0.926, 9.152], [4.836, 0.92, 5.935], [1.62, 4.674, 1.262], [1.708, 4.722, 3.216], [3.228, 3.742, 3.909], [3.228, 3.715, 0.649], [1.635, 4.659, 6.6], [1.632, 4.657, 8.545], [3.228, 3.718, 9.186], [3.228, 3.729, 5.891]]}}, "superlattice_before_relaxing": {"cell_A": [[6.456, 0.0, 0.0], [-3.228, 5.591, 0.0], [0.0, 0.0, 31.091]], "symbols": ["Al", "N", "Ga", "N", "Ga", "N", "Ga", "N", "Ga", "N", "Al", "N", "Ga", "N", "Ga", "N", "Ga", "N", "Ga", "N", "Ga", "N", "Ga", "N", "Ga", "N", "Ga", "N", "Ga", "N", "Ga", "N", "Al", "N", "Ga", "N", "Ga", "N", "Al", "N", "Ga", "N", "Ga", "N", "Ga", "N", "Ga", "N", "In", "N", "Ga", "N", "Ga", "N", "Ga", "N", "Ga", "N", "In", "N", "Ga", "N", "Ga", "N", "Ga", "N", "Ga", "N", "Ga", "N", "Ga", "N", "Ga", "N", "Ga", "N", "Ga", "N", "Ga", "N", "In", "N", "Ga", "N", "Ga", "N", "In", "N", "Ga", "N", "Ga", "N", "Ga", "N", "Ga", "N"], "positions_A": [[0.0, 1.866, 1.273], [0.0, 1.906, 3.176], [1.608, 0.935, 3.809], [1.575, 0.951, 0.68], [0.0, 1.871, 6.368], [0.0, 1.866, 8.32], [1.61, 0.932, 8.944], [1.612, 0.933, 5.764], [-1.611, 4.658, 1.271], [-1.579, 4.639, 3.23], [0.0, 3.722, 3.805], [0.0, 3.685, 0.674], [-1.606, 4.656, 6.366], [-1.609, 4.659, 8.326], [-0.0, 3.724, 8.945], [0.0, 3.724, 5.708], [3.228, 1.862, 1.262], [3.228, 1.864, 3.211], [4.848, 0.935, 3.809], [4.881, 0.951, 0.68], [3.228, 1.862, 6.377], [3.228, 1.86, 8.335], [4.846, 0.932, 8.944], [4.844, 0.933, 5.764], [1.611, 4.658, 1.271], [1.579, 4.639, 3.23], [3.228, 3.729, 3.819], [3.228, 3.73, 0.659], [1.606, 4.656, 6.366], [1.609, 4.659, 8.326], [3.228, 3.729, 8.934], [3.228, 3.727, 5.773], [0.0, 1.866, 11.501], [0.0, 1.906, 13.404], [1.608, 0.935, 14.037], [1.575, 0.951, 10.908], [-1.611, 4.658, 11.499], [-1.579, 4.639, 13.458], [0.0, 3.722, 14.033], [0.0, 3.685, 10.902], [3.228, 1.862, 11.49], [3.228, 1.864, 13.439], [4.848, 0.935, 14.037], [4.881, 0.951, 10.908], [1.611, 4.658, 11.499], [1.579, 4.639, 13.458], [3.228, 3.729, 14.047], [3.228, 3.73, 10.887], [-0.0, 1.85, 16.629], [-0.0, 1.759, 18.74], [1.619, 0.919, 19.308], [1.72, 0.885, 15.927], [0.0, 1.84, 21.941], [0.0, 1.853, 23.908], [1.637, 0.926, 24.494], [1.62, 0.92, 21.277], [-1.62, 4.674, 16.604], [-1.708, 4.722, 18.558], [0.0, 3.761, 19.325], [0.0, 3.839, 15.946], [-1.635, 4.659, 21.942], [-1.632, 4.657, 23.887], [-0.0, 3.745, 24.491], [-0.0, 3.727, 21.443], [3.228, 1.853, 16.644], [3.228, 1.861, 18.633], [4.837, 0.919, 19.308], [4.736, 0.885, 15.927], [3.228, 1.868, 21.891], [3.228, 1.875, 23.845], [4.819, 0.926, 24.494], [4.836, 0.92, 21.277], [1.62, 4.674, 16.604], [1.708, 4.722, 18.558], [3.228, 3.742, 19.251], [3.228, 3.715, 15.99], [1.635, 4.659, 21.942], [1.632, 4.657, 23.887], [3.228, 3.718, 24.528], [3.228, 3.729, 21.233], [-0.0, 1.85, 27.128], [-0.0, 1.759, 29.239], [1.619, 0.919, 29.807], [1.72, 0.885, 26.427], [-1.62, 4.674, 27.103], [-1.708, 4.722, 29.057], [0.0, 3.761, 29.824], [0.0, 3.839, 26.445], [3.228, 1.853, 27.143], [3.228, 1.861, 29.132], [4.837, 0.919, 29.807], [4.736, 0.885, 26.427], [1.62, 4.674, 27.103], [1.708, 4.722, 29.057], [3.228, 3.742, 29.75], [3.228, 3.715, 26.49]]}, "superlattice_after_relaxing": {"cell_A": [[6.456, 0.0, 0.0], [-3.228, 5.591, 0.0], [0.0, 0.0, 31.091]], "symbols": ["Al", "N", "Ga", "N", "Ga", "N", "Ga", "N", "Ga", "N", "Al", "N", "Ga", "N", "Ga", "N", "Ga", "N", "Ga", "N", "Ga", "N", "Ga", "N", "Ga", "N", "Ga", "N", "Ga", "N", "Ga", "N", "Al", "N", "Ga", "N", "Ga", "N", "Al", "N", "Ga", "N", "Ga", "N", "Ga", "N", "Ga", "N", "In", "N", "Ga", "N", "Ga", "N", "Ga", "N", "Ga", "N", "In", "N", "Ga", "N", "Ga", "N", "Ga", "N", "Ga", "N", "Ga", "N", "Ga", "N", "Ga", "N", "Ga", "N", "Ga", "N", "Ga", "N", "In", "N", "Ga", "N", "Ga", "N", "In", "N", "Ga", "N", "Ga", "N", "Ga", "N", "Ga", "N"], "positions_A": [[0.0, 1.848, 1.291], [0.0, 1.885, 3.189], [1.61, 0.93, 3.824], [1.582, 0.942, 0.668], [-0.0, 1.867, 6.369], [-0.0, 1.864, 8.318], [1.607, 0.929, 8.948], [1.615, 0.929, 5.771], [-1.628, 4.661, 1.305], [-1.59, 4.637, 3.251], [0.0, 3.712, 3.799], [0.0, 3.688, 0.819], [-1.603, 4.651, 6.369], [-1.607, 4.657, 8.325], [-0.0, 3.72, 8.949], [-0.0, 3.718, 5.702], [3.228, 1.864, 1.254], [3.228, 1.862, 3.207], [4.846, 0.93, 3.824], [4.874, 0.942, 0.668], [3.228, 1.855, 6.392], [3.228, 1.855, 8.343], [4.849, 0.929, 8.948], [4.841, 0.929, 5.771], [1.628, 4.661, 1.305], [1.59, 4.637, 3.251], [3.228, 3.72, 3.843], [3.228, 3.731, 0.616], [1.603, 4.651, 6.369], [1.607, 4.657, 8.325], [3.228, 3.728, 8.928], [3.228, 3.719, 5.787], [-0.0, 1.867, 11.512], [-0.0, 1.911, 13.422], [1.629, 0.929, 14.018], [1.572, 0.95, 10.908], [-1.614, 4.655, 11.493], [-1.584, 4.635, 13.444], [-0.0, 3.743, 14.031], [-0.0, 3.682, 10.902], [3.228, 1.867, 11.476], [3.228, 1.875, 13.412], [4.827, 0.929, 14.018], [4.884, 0.95, 10.908], [1.614, 4.655, 11.493], [1.584, 4.635, 13.444], [3.228, 3.726, 14.052], [3.228, 3.732, 10.873], [-0.0, 1.862, 16.642], [0.0, 1.764, 18.752], [1.619, 0.921, 19.309], [1.715, 0.888, 15.951], [0.0, 1.842, 21.938], [0.0, 1.855, 23.907], [1.638, 0.928, 24.484], [1.619, 0.922, 21.28], [-1.615, 4.674, 16.609], [-1.706, 4.723, 18.565], [-0.0, 3.765, 19.331], [-0.0, 3.841, 15.922], [-1.636, 4.661, 21.938], [-1.633, 4.659, 23.883], [0.0, 3.748, 24.48], [0.0, 3.729, 21.449], [3.228, 1.856, 16.653], [3.228, 1.863, 18.642], [4.837, 0.921, 19.309], [4.741, 0.888, 15.951], [3.228, 1.871, 21.887], [3.228, 1.877, 23.841], [4.818, 0.928, 24.484], [4.837, 0.922, 21.28], [1.614, 4.674, 16.609], [1.706, 4.723, 18.565], [3.228, 3.744, 19.25], [3.228, 3.721, 16.013], [1.636, 4.661, 21.938], [1.633, 4.659, 23.883], [3.228, 3.719, 24.519], [3.228, 3.731, 21.234], [0.0, 1.853, 27.102], [0.0, 1.763, 29.211], [1.615, 0.925, 29.786], [1.722, 0.887, 26.416], [-1.62, 4.678, 27.087], [-1.709, 4.727, 29.042], [0.0, 3.764, 29.791], [-0.0, 3.844, 26.436], [3.228, 1.855, 27.13], [3.228, 1.863, 29.121], [4.841, 0.925, 29.786], [4.734, 0.887, 26.416], [1.62, 4.678, 27.087], [1.709, 4.727, 29.042], [3.228, 3.745, 29.727], [3.228, 3.718, 26.482]]}, "run_times": ["r²SCAN+rVV10 relaxation of a strained layer in VASP, 2 runs (32 atoms): 1,323 to 2,769 s each on 16 vCPUs (AMD EPYC, Intel Xeon).", "r²SCAN and HSE06 levels of a strained layer in VASP, 2 runs (32 atoms): 3,333 to 3,475 s each on 16 vCPUs (AMD EPYC, Intel Xeon).", "r²SCAN levels of a strained layer, without and with spin–orbit coupling, in VASP, 2 runs (32 atoms): 848 to 1,270 s each on 16 vCPUs (AMD EPYC, Intel Xeon).", "r²SCAN relaxation of the superlattice in VASP, 2 runs (96 atoms): 1,253 to 1,500 s each on 60 vCPUs (AMD EPYC)."]}